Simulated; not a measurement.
{"formula": "IrIn5", "space_group": "Pmma", "property": "orbital make-up of the electronic states", "method": {"name": "r²SCAN, with Löwdin's projections of the states", "program": "our DFT code", "known_error": "In our tests on 61 crystals, our DFT code and VASP agreed within 0.05 eV on a centre and 1 point on a share nine times in ten, but another choice of orbitals often changes a share by 10 to 60% of itself, and typically moves a centre by 0.1 eV, or by 0.3 for an early metal's d and 0.7 for a metal's p."}, "notes": ["Our DFT code projects the states on free atoms' orbitals, made orthogonal by Löwdin's method, and our own script averages over energy, so counts and shares are approximate.", "A shell's centre is the mean energy of the middle 80% of its filled states, over all its element's atoms, and its marks are the means around their 10% and 90% points. Its count includes its share of the bonds, so a formally empty shell has one too.", "Energies are from the Fermi level, and states are counted down to −12 eV, or −17 for In 5s and In 5p. A shell may have gaps between its marks, so its centre is a mean and needn't be a level. Weight in a distant band can pull a mark far out, and the centre too.", "Densities of states are of both spins, and are converged to about 5%, except beside narrow peaks and in dips. Those at the Fermi level are averaged over about 0.1 eV, so beside a steep edge they take in its tail.", "The rest of the states lies in shells that aren't named, such as most elements' outer s, or in no orbital, as between the atoms. Most metals' empty p shells aren't projected on, so their neighbours' counts and shares take in part of that weight.", "These states are calculated without spin–orbit coupling, which would split In 5p and Ir 5d."], "values": {"filled_shells": {"Ir 5d": {"electrons_per_atom": 8.2, "centre_eV": -2.73, "lower_mark_eV": -4.5, "upper_mark_eV": -1.1}, "In 5s": {"electrons_per_atom": 1.1, "centre_eV": -5.34, "lower_mark_eV": -8.9, "upper_mark_eV": -1.5}, "In 5p": {"electrons_per_atom": 1.9, "centre_eV": -3.64, "lower_mark_eV": -8.0, "upper_mark_eV": -0.6}}, "states_at_the_fermi_level_per_eV_per_atom": 0.33, "mean_states_per_eV_per_atom_in_ranges_from_the_fermi_level": {"−1.5 to 0 eV": 0.46, "−0.3 to 0 eV": 0.36, "0 to 0.3 eV": 0.31, "0 to 1.5 eV": 0.35}, "shares_at_the_fermi_level_percent": {"In 5p": 57, "In 5s": 20, "Ir 5d": 18, "the rest": 5}, "states_at_the_fermi_level_per_eV_per_atom_of_its_element": {"Ir 5d": 0.35, "In 5s": 0.079, "In 5p": 0.23}}, "structure": {"cell": {"a": 8.874, "b": 4.182, "c": 7.378}, "sites": [["Ir", "2e", 0.25, 0, 0.1987], ["In", "2a", 0, 0, 0], ["In", "2e", 0.25, 0, 0.5704], ["In", "2f", 0.25, 0.5, 0.9102], ["In", "4j", 0.06, 0.5, 0.3139]], "relaxed_in": "r²SCAN", "starting_structure": "a calculated one from the Alexandria database"}, "ground_state": {"method": "r²SCAN", "program": "our DFT code", "energy_above_hull_meV_per_atom": 16, "magnetic_order": "none"}, "notes_on_the_results": {"notes": ["Within 1.5 eV of the Fermi level the density of states, per eV and atom and averaged over about 0.1 eV, is highest (0.53) at the lower end of that range. Within 1.5 eV of the Fermi level it is lowest (0.20) at +0.65 eV."]}, "run_times": {"this_property": ["Our DFT code, r²SCAN single point with density of states (12 atoms, 180 k-points, 1,152-point k-mesh for the density of states): 35 s on 16 vCPUs (AMD EPYC)."]}}